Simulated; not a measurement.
{"formula": "Na2TiCl6", "space_group": "R-3", "property": "band gap", "method": {"name": "HSE06, without phonons or spin–orbit coupling, but for the values that name the coupling", "program": "dft", "known_error": "We have no test on such crystals, and in our tests on other compounds of early transition metals HSE06 was usually wider than the measured gap, mostly an edge of absorption, by 0.4 to 1.0 eV."}, "structure": {"cell": {"a": 6.667, "c": 16.694}, "sites": [["Na", "6c", 0, 0, 0.3139], ["Ti", "3a", 0, 0, 0], ["Cl", "18f", -0.033, 0.27, 0.9184]], "relaxed_in": "r²SCAN+rVV10", "starting_structure": "a calculated one, made by putting other elements into a structure from the Materials Project or the Crystallography Open Database and relaxing it with the learned potential PET-OMat"}, "values": {"band_gap_eV": 3.47, "gap_type": "direct", "valence_top_at": "Γ", "conduction_bottom_at": "Γ", "least_direct_gap_eV": 3.47, "band_gap_with_spin_orbit_eV": 3.45}, "ground_state": {"method": "r²SCAN+rVV10", "program": "dft", "energy_above_hull_meV_per_atom": 15, "band_gap_eV": 2.46, "magnetic_order": "none"}, "notes_on_the_results": {"notes": ["The gap with spin–orbit coupling is HSE06's, less the 0.02 eV that the coupling takes from the gap in r²SCAN on this structure.", "The remaining notes are on the crystal's structure and ground state.", "The crystal lies 15 meV per atom above another structure of this formula, one from Alexandria in space group P2_1/c."]}, "run_times": {"this_property": ["HSE06 single point with band energies (9 atoms, 50 k-points, bands at 2 k-points): 10 s on 16 vCPUs (AMD EPYC).", "r²SCAN single point, 2 runs (9 atoms): 10 s (6×6×6 k-mesh) and 11 s (50 k-points) on 4 vCPUs (Intel Xeon).", "r²SCAN single point with band energies, 2 runs (9 atoms, 50 k-points): 9 s (bands at 10 k-points) and 17 s (bands at 40 k-points) on 4 vCPUs (Intel Xeon).", "r²SCAN+SOC single point with band energies (9 atoms, 50 k-points, with a search for the band edges over many further k-points): 12 s on 16 vCPUs (Intel Xeon).", "Together these used 9.0 vCPU-minutes.", "Of these, the runs added for a study of the band edges with spin–orbit coupling (methods run: r²SCAN, r²SCAN+SOC) used 6.3 vCPU-minutes.", "A calculation may also rest on runs that weren't added for it."]}}